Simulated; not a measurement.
{"formula": "Li5TaO5", "space_group": "C2/m", "property": "surface energy and band edges", "of": {"face": "(1 1 0)", "termination": "half a plane of O, with Li at 0.70 Å beneath it as cut"}, "method": {"name": "r²SCAN on a slab, with HSE06 for the band edges that are marked so", "program": "dft", "known_error": "In our tests on ten faces, ionisation energies were on average 0.4 eV off in HSE06 and 0.8 in r²SCAN, and up to 1.1 and 1.7 too low (MgO), and seven faces' affinities 0.3 and 0.4 eV off on average, and up to 0.9 and 1.2; the surface energy is untested."}, "notes": ["The band edges are the crystal's own, and leave out the face's states in the gap.", "The cut leaves half of one plane on each side, and a face that ends in a whole plane can have very different values.", "The cut breaks 20.7 Li–O (2.04 to 2.39 Å) and 3.4 Ta–O (2.00 Å) bonds per nm², for the two new faces together.", "The slab is bare and stoichiometric. A learned potential (PET-OMat) chose its cut and starting positions, from which r²SCAN relaxed it, with its middle held. A reconstruction may have been missed.", "The values leave out spin–orbit coupling.", "The remaining notes are on the crystal's structure and ground state.", "In a wide-gap oxide of Ti, V, Nb, Ta, Mo or W, the gap in r²SCAN is typically 0 to 15% below the measured edge of absorption, by our tests."], "caution": "The crystal's structure or ground state is in some doubt; see the notes after the results.", "values": {"surface_energy_J_per_m2": 0.87, "ionisation_energy_eV": 5.99, "electron_affinity_eV": 1.66, "ionisation_energy_hse06_eV": 6.74, "electron_affinity_hse06_eV": 1.34, "gap_at_face_eV": 4.07, "filled_surface_states_above_valence_top_eV": 0.26, "tensile_surface_stress_averaged_over_directions_N_per_m": 0.5, "outer_atoms_move_out_from_slab_middle_A": {"O": -0.04}}, "structure": {"cell": {"a": 9.709, "b": 3.993, "c": 5.794, "beta": 108.64}, "sites": [["Li", "2a", 0, 0, 0], ["Li", "4i", 0.2856, 0, 0.1535], ["Li", "4i", 0.3081, 0, 0.6393], ["Ta", "2c", 0, 0, 0.5], ["O", "2d", 0, 0.5, 0.5], ["O", "4i", 0.1459, 0, 0.3265], ["O", "4i", 0.1569, 0, 0.8177]], "relaxed_in": "r²SCAN", "starting_structure": "a calculated one from the Materials Project", "slab": {"atoms": 110, "thickness_A": 18.3, "surface_cell": {"a": 6.57, "b": 8.89, "gamma": 84.1}}}, "ground_state": {"method": "r²SCAN", "program": "dft", "energy_above_hull_meV_per_atom": 4, "magnetic_order": "none"}, "notes_on_the_results": {"notes": ["The remaining notes are on the crystal's structure and ground state.", "Learned potentials relaxed some other structures of this formula and put them higher, and DFT didn't calculate them, so one may still be lower."]}, "run_times": {"this_property": ["The learned potential PET-OMat, first guess at the structure, which DFT may not use (11 atoms): 9 s on 4 vCPUs (AMD EPYC).", "The learned potential PET-OMat, screening and relaxations of candidate slabs, 3 runs (at most 128 atoms): from 1.7 min (1 face) to 8.6 min (15 faces) on 16 vCPUs (AMD EPYC), summing to 13 min.", "r²SCAN relaxation in a fixed cell, 6 runs (cell with vacuum): from 15 s (44 atoms, 12 k-points, 5 steps) to 46 s (110 atoms, 6 k-points, 11 steps) on 16 vCPUs (AMD EPYC), summing to 2.5 min.", "r²SCAN single point, 8 runs (cell with vacuum): from 9 s (44 atoms, 12 k-points) to 35 s (110 atoms, 12 k-points) on 16 vCPUs (AMD EPYC), summing to 2.2 min.", "r²SCAN single point, 4 runs: from 10 s (11 atoms, 156 k-points) to 18 s (44 atoms, 6 k-points, cell with vacuum) on 4 vCPUs (AMD EPYC), summing to 52 s.", "r²SCAN single point with band energies, 3 runs (12 k-points, cell with vacuum): from 31 s (66 atoms, bands at 29 k-points) to 70 s (110 atoms, bands at 20 k-points) on 16 vCPUs (AMD EPYC), summing to 2.5 min.", "r²SCAN single point with band energies, 2 runs (11 atoms, bands at 1 k-point): 5 s (50 k-points) and 5 s (72 k-points) on 4 vCPUs (AMD EPYC).", "HSE06 single point with band energies (11 atoms, 50 k-points, bands at 5 k-points): 11 s on 16 vCPUs (AMD EPYC).", "HSE06 single point, 3 runs (cell with vacuum): from 3.9 min (44 atoms, 6 k-points) to 11 min (66 atoms, 4 k-points) on 16 vCPUs (AMD EPYC), summing to 22 min.", "Together these used 11 vCPU-hours.", "These runs were for 3 cuts of its faces together."]}}